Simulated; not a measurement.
{"formula": "NiHfSnS3", "space_group": "Cmcm", "property": "electric field gradients and quadrupole couplings", "method": {"name": "r²SCAN+rVV10", "program": "our DFT code", "known_error": "In our tests on 74 crystals, 83 quadrupole couplings of various elements lay typically 10% from the measured ones, and within 25% four times in five, though small ones can be far off."}, "notes": ["The gradients are for atoms at rest. Vzz is the tensor's principal value of largest size. A coupling is the size of eQVzz/h, for the isotope's tabulated quadrupole moment Q (Stone, IAEA, INDC(NDS)-0833, 2021). A site's number counts its element's sites in the structure's order.", "Spin–orbit coupling is left out, which can move the gradients at and beside Hf and Sn. In our tests it moved some heavy elements' by next to nothing, and Bi's in Bi₂Se₃ by over half.", "The gradient at Ni is less sure than the known error says. In our repeats of gradients over 0.3 × 10²¹ V/m² that passed our other checks, our DFT code's and VASP's sizes differed by over a quarter at 17 of 48 sites of Ni and 12 of 44 of Ir, against 4% of all others."], "caution": "The crystal's structure or ground state is in some doubt; see the notes after the results.", "structure": {"cell": {"a": 3.604, "b": 13.356, "c": 9.694}, "sites": [["Ni", "4c", 0, 0.4327, 0.25], ["Hf", "4a", 0, 0, 0], ["Sn", "4c", 0, 0.784, 0.25], ["S", "4c", 0, 0.0501, 0.25], ["S", "8f", 0, 0.3668, 0.0359]], "relaxed_in": "r²SCAN+rVV10", "starting_structure": "a calculated one from the Alexandria database"}, "values": {"sites": {"Ni": {"Vzz_1e21_V_per_m2": 0.76, "asymmetry": 0.77, "isotope": "61Ni", "quadrupole_coupling_size_MHz": 2.98, "highest_NQR_line_MHz": 1.63}, "Hf": {"Vzz_1e21_V_per_m2": -10.5, "asymmetry": 0.38, "isotope": "177Hf", "quadrupole_coupling_size_MHz": 859, "highest_NQR_line_MHz": 181}, "Sn": {"Vzz_1e21_V_per_m2": 24.0, "asymmetry": 0.8}, "S1": {"Vzz_1e21_V_per_m2": -2.67, "asymmetry": 0.5, "Vzz_axis": "along c", "isotope": "33S", "quadrupole_coupling_size_MHz": 4.48, "highest_NQR_line_MHz": 2.33}, "S2": {"Vzz_1e21_V_per_m2": 6.3, "asymmetry": 0.23, "Vzz_axis": "along c", "isotope": "33S", "quadrupole_coupling_size_MHz": 10.6, "highest_NQR_line_MHz": 5.33}}}, "ground_state": {"method": "r²SCAN+rVV10", "program": "our DFT code", "energy_above_hull_meV_per_atom": 101, "magnetic_order": "none"}, "notes_on_the_results": {"notes": ["By Löwdin's projections, S1's p orbital along the axis of Vzz holds 1.57 electrons, and the two across it 1.57 each on average; S2's p orbital along the axis of Vzz holds 1.46 electrons, and the two across it 1.58 each on average. These counts move charge from anions to cations, so they compare only between sites with like neighbours, and to about 0.03 electron. In our tests an imbalance of under 0.2 electron followed the gradient poorly.", "The remaining notes are on the crystal's structure and ground state.", "In r²SCAN+rVV10, a gap as narrow as this crystal's is often half the real one, or less."]}, "run_times": {"this_property": ["Our DFT code, r²SCAN+rVV10 single point with electric field gradients (12 atoms, 160 k-points): 26 s on 4 vCPUs (AMD EPYC).", "Our DFT code, r²SCAN+rVV10 single point (12 atoms, 160 k-points): 40 s on 4 vCPUs (AMD EPYC).", "Together these used 4.4 vCPU-minutes."]}}